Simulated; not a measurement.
{"formula": "Ni2W(CN)8", "space_group": "I4/mcm", "property": "spin–orbit splittings at the band edges", "method": {"name": "r²SCAN with spin–orbit coupling", "program": "dft", "known_error": "In our tests on 11 semiconductors with no atom heavier than tellurium, r²SCAN's split-off energies were typically 5% under the measured ones (in Carrier and Wei, arXiv:cond-mat/0403409), while its gaps are usually too narrow, and its spin splittings have had only one test against measurement (Sakano et al., arXiv:1205.3005)."}, "notes": ["The bands, and so the gap, were made self-consistent with spin–orbit coupling, with no atom moved.", "The crystal has an inversion, which with time reversal keeps every level twofold, so no band's spins are split.", "The remaining notes are on the crystal's structure and ground state.", "The gap in r²SCAN is typically 20 to 30% too narrow, by our tests."], "structure": {"cell": {"a": 10.865, "c": 12.64}, "sites": [["Ni", "8h", 0.1852, 0.6852, 0], ["W", "4a", 0, 0, 0.25], ["C", "32m", 0.0658, 0.1492, 0.3452], ["N", "32m", 0.1061, 0.2252, 0.3992]], "relaxed_in": "r²SCAN", "starting_structure": "a measured one from the Crystallography Open Database"}, "values": {"r²SCAN_gap_without_the_coupling_eV": 1.18, "r²SCAN_gap_with_the_coupling_eV": 1.18, "valence_top_at": "Γ", "conduction_bottom_at": "Γ", "valence_spin_splitting_meV": 0, "valence_spin_splitting_coefficient_α_eV_Å": 0, "conduction_spin_splitting_meV": 0, "conduction_spin_splitting_coefficient_α_eV_Å": 0}, "ground_state": {"method": "r²SCAN", "program": "dft", "energy_above_hull_meV_per_atom": 420, "magnetic_order": "none"}, "notes_on_the_results": {"notes": ["Without the coupling, neither edge is a threefold level that lies clear of the other bands, so no split-off energy is given."]}, "run_times": {"this_property": ["r²SCAN+SOC single point with band energies (38 atoms, 16 k-points, with a search for the band edges over many further k-points): 27 s on 16 vCPUs (AMD EPYC)."]}}